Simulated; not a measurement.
{"formula": "BiMg2MnO6", "space_group": "R3", "property": "surface energy and band edges", "of": {"face": "(0 1 -1 2)", "terminations": ["2 O, with Bi at 0.29 Å beneath it as cut", "O, with O at 0.35 Å and Mg at 0.49 Å beneath it as cut"]}, "method": {"name": "r²SCAN on a slab, with HSE06 for the band edges that are marked so", "program": "dft", "known_error": "We haven't tested such a face's values against measurement."}, "notes": ["The slab was started in the crystal's magnetic order, and no other was tried at the face.", "The surface stress is rough: in our test on one face of a metal, it went from 0.8 to 1.9 N/m with the mesh and the thickness.", "The moments are sizes, for each element's outermost atoms, however deep those lie. Each is within a sphere whose radius is about 0.4 of its atom's shortest bond, so a change in that bond at the face changes the value by that alone.", "The cut breaks 6.9 Mg–O (2.01 to 2.06 Å), 3.5 Bi–O (2.16 Å) and 3.5 Mn–O (1.89 Å) bonds per nm², for the two new faces together.", "The slab's two sides differ, so its energy and stress are their means, and any pair of numbers is in the order of the terminations.", "The slab's atoms weren't shaken in DFT, so any distortion that orders the orbitals at the face may have been missed. In our tests with a U on six faces whose ions have a choice of orbitals, shaking lowered two surface energies, by 12 and 23%.", "The slab is bare and stoichiometric. A learned potential (PET-OMat) chose its cut and starting positions, from which r²SCAN relaxed it, with its middle held. A reconstruction may have been missed.", "The remaining notes are on the crystal's structure and ground state.", "r²SCAN can choose the wrong magnetic order, or give one to a crystal that really has none."], "caution": "Some of these results are doubtful; see the notes after them.", "structure": {"cell": {"a": 5.214, "c": 14.019}, "sites": [["Bi", "3a", 0, 0, 0], ["Mg", "3a", 0, 0, 0.2105], ["Mg", "3a", 0, 0, 0.7215], ["Mn", "3a", 0, 0, 0.5149], ["O", "9b", -0.0039, 0.6409, 0.7842], ["O", "9b", 0.0679, 0.3751, 0.2739]], "relaxed_in": "r²SCAN", "starting_structure": "a calculated one from the Alexandria database", "slab": {"atoms": 50, "thickness_A": 19.0, "surface_cell": {"a": 5.21, "b": 5.56, "gamma": 90.0}}}, "values": {"mean_surface_energy_J_per_m2": 0.88, "ionisation_energy_eV": null, "electron_affinity_eV": null, "mean_tensile_surface_stress_averaged_over_directions_N_per_m": 1.7, "outer_atoms_move_out_from_slab_middle_A": [{"O": -0.08}, {"O": -0.28}], "moment_within_spheres_of_topmost_atoms_μB": [{"Mn": 2.35}, {"Mn": 2.45}], "their_moment_within_spheres_in_the_crystal_μB": [{"Mn": 2.41}, {"Mn": 2.41}]}, "ground_state": {"method": "r²SCAN", "program": "dft", "energy_above_hull_meV_per_atom": 104, "magnetic_order": "ferromagnetic"}, "notes_on_the_results": {"notes": ["Once relaxed, the slab seems to have an electric field inside, which tilts its levels from one face to the other. So its levels are unreliable, and aren't given as values.", "The slab has next to no gap. That may be because its faces have states of their own or charge passes between them, but also because its d or f electrons have filled other orbitals than in the crystal, so all its values are doubtful.", "The surface stress isn't converged with thickness: a thinner slab gives 1.9 N/m.", "In r²SCAN+U (U = 1.7 eV on Mn) the crystal has a gap of 0.09 eV. Here it's relaxed and cut without the U, which our slabs keep only for closed shells, or for magnets with a clear gap. The slab's d or f electrons may still have settled in other orbitals than the crystal's, which isn't checked directly.", "The values leave out spin–orbit coupling, which takes the crystal's gap from 0.13 to 0.12 eV, and can move both band edges.", "The remaining notes are on the crystal's structure and ground state.", "Without a U, the gap in r²SCAN of a compound with moments on an open d shell can be several times too narrow."]}, "run_times": {"this_property": ["The learned potential PET-OMat, first guess at the structure, which DFT may not use (10 atoms): 9 s on 4 vCPUs (AMD EPYC).", "The learned potential PET-OMat, screening and relaxations of candidate slabs, 4 runs (at most 96 atoms): from 45 s (1 face) to 3.5 min (14 faces) on 16 vCPUs, summing to 7.2 min.", "r²SCAN single point, 25 runs (spin-polarised): from 18 s (30 atoms, 16 k-points, cell with vacuum) to 23 min (120 atoms, 44 k-points, cell with vacuum) on 16 vCPUs (Intel Xeon), summing to 1.9 h.", "r²SCAN single point, 4 runs (10 atoms, spin-polarised): from 95 s (288 k-points) to 1.9 min (360 k-points) on 4 vCPUs (Intel Xeon), summing to 7.2 min.", "r²SCAN relaxation in a fixed cell, 9 runs (spin-polarised, cell with vacuum): from 25 s (30 atoms, 25 k-points, 7 steps) to 19 min (80 atoms, 28 k-points, 9 steps) on 16 vCPUs (Intel Xeon), summing to 37 min.", "HSE06 single point with band energies, 2 runs (10 atoms, 4×4×4 k-mesh, bands at 2 k-points, spin-polarised): 37 to 53 s each on 16 vCPUs (Intel Xeon).", "PBEsol+U single point, 6 runs (10 atoms, 25 k-points, spin-polarised): 6 to 19 s each on 4 vCPUs (Intel Xeon), summing to 70 s.", "PBEsol+U search for the lowest filling of the orbitals (10 atoms, 25 k-points, spin-polarised, light settings): 4 s on 4 vCPUs (Intel Xeon).", "r²SCAN single point with band energies, 2 runs (10 atoms, bands at 1 k-point, spin-polarised): 17 s (4×4×4 k-mesh) and 30 s (196 k-points) on 4 vCPUs (Intel Xeon).", "r²SCAN single point with band energies (50 atoms, 110 k-points, bands at 38 k-points, spin-polarised, cell with vacuum): 10 min on 16 vCPUs (Intel Xeon).", "HSE06 single point, 3 runs (spin-polarised, cell with vacuum): from 99 s (30 atoms, 16 k-points) to 7.2 min (50 atoms, 12 k-points) on 16 vCPUs, summing to 13 min.", "Together these used 50 vCPU-hours.", "These runs were for 5 cuts of its faces together."]}}